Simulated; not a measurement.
{"formula": "W2TeSe2S", "space_group": "P3m1", "property": "Bader charges", "method": {"name": "r²SCAN+rVV10, with Bader's analysis of the density", "program": "our DFT code", "known_error": "In our tests on over 100 crystals, our DFT code's and VASP's mean charges of an element differed by 0.01 e in the median, and by about 0.3 e at most, in perchlorates, where our DFT code's match a calculation with all the electrons."}, "notes": ["Sites are numbered by element in the order of the structure's list, and are given only where an element's atoms differ by 0.05 e or more.", "A Bader charge is not an oxidation state: in a salt it's usually smaller, and in an alloy it also counts how the atoms share the space.", "Our own script averages the atoms' charges, and gives any maximum of the density on a bond between two like atoms of a non-metal or metalloid to those atoms.", "The values leave out spin–orbit coupling."], "caution": "The crystal's structure or ground state is in some doubt; see the notes after the results.", "values": {"mean_charges_e": {"W": 1.13, "Te": -0.31, "Se": -0.59, "S": -0.76}, "charges_of_unlike_sites_e": {"W1": 1.5, "W2": 1.18, "W3": 1.18, "W4": 0.65}, "mean_basin_volumes_Å3": {"W": 14.5, "Te": 27.2, "Se": 24.1, "S": 22.3}}, "structure": {"cell": {"a": 3.318, "c": 26.561}, "sites": [["W", "1a", 0, 0, 0], ["W", "1a", 0, 0, 0.4857], ["W", "1b", "1/3", "2/3", 0.2388], ["W", "1b", "1/3", "2/3", 0.7471], ["Te", "1a", 0, 0, 0.6759], ["Te", "1a", 0, 0, 0.8183], ["Se", "1a", 0, 0, 0.1763], ["Se", "1a", 0, 0, 0.3012], ["Se", "1b", "1/3", "2/3", 0.4232], ["Se", "1b", "1/3", "2/3", 0.5481], ["S", "1b", "1/3", "2/3", 0.057], ["S", "1b", "1/3", "2/3", 0.9429]], "relaxed_in": "r²SCAN+rVV10", "starting_structure": "a calculated one from the Alexandria database"}, "ground_state": {"method": "r²SCAN+rVV10", "program": "our DFT code", "energy_above_hull_meV_per_atom": 54, "magnetic_order": "none"}, "notes_on_the_results": {"notes": ["The remaining notes are on the crystal's structure and ground state.", "In r²SCAN+rVV10, a gap as narrow as this crystal's is often half the real one, or less.", "Spin–orbit coupling takes the ground state's density of states at the Fermi level from 0.00 to 0.03 per eV per atom."]}, "run_times": {"this_property": ["Our DFT code, r²SCAN+rVV10 single point with Bader charges (12 atoms, 441 k-points): 28 s on 16 vCPUs (AMD EPYC)."]}}